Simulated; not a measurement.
{"formula": "Na2Er2B2TeO10", "space_group": "P2_1/c", "property": "infrared spectrum", "method": {"name": "r²SCAN, from the harmonic vibrations at Γ and the Born charges", "program": "our DFT code", "known_error": "In our tests of r²SCAN on 200 measured infrared and Raman lines of 41 crystals, half of the frequencies were within 1.6% and nine in ten within 7%, soft ones worst, but no intensity was compared with a measurement; none of those tests used our PAW files with 4f in the core."}, "notes": ["By symmetry, the optical modes are 24Ag + 24Bg, seen in Raman spectra alone; and 26Au + 25Bu, seen in infrared spectra alone.", "Only a few kinds of bond are examined in naming a mode's motion, so it may also stretch others.", "The lines are at their harmonic, transverse frequencies. Stability away from Γ wasn't calculated. Intensities are areas, averaged over directions and for a mole of the formula as it's written. A relative one has the largest as 100, and is null where symmetry forbids the line. Brackets give the direction of the field that is absorbed. Only the main shares of the kinetic energy are given.", "The values leave out spin–orbit coupling.", "The remaining notes are on the crystal's structure and ground state.", "Er is calculated as trivalent, with its 4f electrons held in the core, so their moment and levels are left out. Its PAW file is pslibrary's, regenerated with an added f projector that was set by agreement with VASP.", "The gap in r²SCAN is usually too narrow, but the 4f levels that are left out, above all Pr's and Tb's, can really lie inside a wide gap, and make the real one narrower still.", "The ground state's values with spin–orbit coupling are our DFT code's without it, plus the changes that VASP finds in r²SCAN, since our DFT code can't add it with our PAW files that hold 4f electrons in the core."], "values": {"infrared_active_lines": 51, "strongest_line_cm-1": 1380, "its_intensity_km_per_mol": 2883, "total_intensity_km_per_mol": 12519, "highest_polar_longitudinal_frequency_cm-1": 1468, "lines": [{"frequency_cm-1": 71, "symmetry": "Au (∥ b)", "relative_intensity": 0, "raman_active": false, "kinetic_energy": "Na 38%, Er 34%"}, {"frequency_cm-1": 74, "symmetry": "Au (∥ b)", "relative_intensity": 0, "raman_active": false, "kinetic_energy": "Er 36%, Te 29%, O 22%"}, {"frequency_cm-1": 88, "symmetry": "Bu (⊥ b)", "relative_intensity": 2, "raman_active": false, "kinetic_energy": "Na 39%, Er 34%, O 17%"}, {"frequency_cm-1": 101, "symmetry": "Ag", "relative_intensity": null, "raman_active": true, "kinetic_energy": "Er 64%, O 31%"}, {"frequency_cm-1": 103, "symmetry": "Ag", "relative_intensity": null, "raman_active": true, "kinetic_energy": "Er 89%"}, {"frequency_cm-1": 107, "symmetry": "Au (∥ b)", "relative_intensity": 0, "raman_active": false, "kinetic_energy": "Er 33%, Te 28%, O 28%"}, {"frequency_cm-1": 111, "symmetry": "Bg", "relative_intensity": null, "raman_active": true, "kinetic_energy": "Er 72%"}, {"frequency_cm-1": 111, "symmetry": "Bu (⊥ b)", "relative_intensity": 0, "raman_active": false, "kinetic_energy": "Er 53%, Na 22%"}, {"frequency_cm-1": 134, "symmetry": "Au (∥ b)", "relative_intensity": 0, "raman_active": false, "kinetic_energy": "Na 63%, Er 22%"}, {"frequency_cm-1": 134, "symmetry": "Bu (⊥ b)", "relative_intensity": 0, "raman_active": false, "kinetic_energy": "Na 35%, Er 27%, Te 22%"}, {"frequency_cm-1": 137, "symmetry": "Ag", "relative_intensity": null, "raman_active": true, "kinetic_energy": "Na 72%, O 21%"}, {"frequency_cm-1": 139, "symmetry": "Bg", "relative_intensity": null, "raman_active": true, "kinetic_energy": "Na 62%, O 31%"}, {"frequency_cm-1": 142, "symmetry": "Ag", "relative_intensity": null, "raman_active": true, "kinetic_energy": "Na 48%, Er 40%"}, {"frequency_cm-1": 142, "symmetry": "Bg", "relative_intensity": null, "raman_active": true, "kinetic_energy": "Na 35%, O 32%, Er 31%"}, {"frequency_cm-1": 150, "symmetry": "Bg", "relative_intensity": null, "raman_active": true, "kinetic_energy": "Er 43%, Na 35%, O 19%"}, {"frequency_cm-1": 151, "symmetry": "Ag", "relative_intensity": null, "raman_active": true, "kinetic_energy": "Na 48%, O 40%"}, {"frequency_cm-1": 158, "symmetry": "Au (∥ b)", "relative_intensity": 4, "raman_active": false, "kinetic_energy": "Na 50%, O 19%, Er 17%"}, {"frequency_cm-1": 159, "symmetry": "Bu (⊥ b)", "relative_intensity": 5, "raman_active": false, "kinetic_energy": "Na 76%"}, {"frequency_cm-1": 159, "symmetry": "Ag", "relative_intensity": null, "raman_active": true, "kinetic_energy": "Er 53%, O 25%, Na 18%"}, {"frequency_cm-1": 162, "symmetry": "Bg", "relative_intensity": null, "raman_active": true, "kinetic_energy": "Na 65%, O 19%"}, {"frequency_cm-1": 168, "symmetry": "Au (∥ b)", "relative_intensity": 0, "raman_active": false, "kinetic_energy": "Na 51%, O 27%, Te 19%"}, {"frequency_cm-1": 170, "symmetry": "Bg", "relative_intensity": null, "raman_active": true, "kinetic_energy": "Er 92%"}, {"frequency_cm-1": 170, "symmetry": "Bu (⊥ b)", "relative_intensity": 0, "raman_active": false, "kinetic_energy": "O 36%, Te 26%, Na 26%"}, {"frequency_cm-1": 181, "symmetry": "Bu (⊥ b)", "relative_intensity": 6, "raman_active": false, "kinetic_energy": "O 33%, Na 28%, Te 24%"}, {"frequency_cm-1": 183, "symmetry": "Au (∥ b)", "relative_intensity": 4, "raman_active": false, "kinetic_energy": "Na 33%, O 29%, Er 24%"}, {"frequency_cm-1": 184, "symmetry": "Bg", "relative_intensity": null, "raman_active": true, "kinetic_energy": "O 42%, Na 29%, Er 25%"}, {"frequency_cm-1": 188, "symmetry": "Ag", "relative_intensity": null, "raman_active": true, "kinetic_energy": "O 41%, Na 41%, Er 18%"}, {"frequency_cm-1": 194, "symmetry": "Au (∥ b)", "relative_intensity": 0, "raman_active": false, "kinetic_energy": "Er 53%, O 29%"}, {"frequency_cm-1": 194, "symmetry": "Bu (⊥ b)", "relative_intensity": 10, "raman_active": false, "kinetic_energy": "Te 36%, Er 26%, O 21%"}, {"frequency_cm-1": 217, "symmetry": "Ag", "relative_intensity": null, "raman_active": true, "kinetic_energy": "Na 44%, O 43%"}, {"frequency_cm-1": 219, "symmetry": "Bg", "relative_intensity": null, "raman_active": true, "kinetic_energy": "O 65%, Na 21%"}, {"frequency_cm-1": 241, "symmetry": "Bu (⊥ b)", "relative_intensity": 0, "raman_active": false, "kinetic_energy": "O 50%, Na 31%"}, {"frequency_cm-1": 243, "symmetry": "Au (∥ b)", "relative_intensity": 6, "raman_active": false, "kinetic_energy": "O 51%, Te 22%", "motion": "bends B₂TeO₁₀ groups"}, {"frequency_cm-1": 250, "symmetry": "Ag", "relative_intensity": null, "raman_active": true, "kinetic_energy": "O 79%, Na 16%", "motion": "bends B₂TeO₁₀ groups"}, {"frequency_cm-1": 266, "symmetry": "Bg", "relative_intensity": null, "raman_active": true, "kinetic_energy": "O 77%, Na 19%", "motion": "bends B₂TeO₁₀ groups"}, {"frequency_cm-1": 269, "symmetry": "Bu (⊥ b)", "relative_intensity": 7, "raman_active": false, "kinetic_energy": "O 67%, Te 22%", "motion": "bends B₂TeO₁₀ groups"}, {"frequency_cm-1": 270, "symmetry": "Au (∥ b)", "relative_intensity": 4, "raman_active": false, "kinetic_energy": "O 85%", "motion": "bends B₂TeO₁₀ groups"}, {"frequency_cm-1": 275, "symmetry": "Bu (⊥ b)", "relative_intensity": 0, "raman_active": false, "kinetic_energy": "O 81%", "motion": "bends B₂TeO₁₀ groups"}, {"frequency_cm-1": 279, "symmetry": "Ag", "relative_intensity": null, "raman_active": true, "kinetic_energy": "O 92%", "motion": "bends B₂TeO₁₀ groups"}, {"frequency_cm-1": 283, "symmetry": "Au (∥ b)", "relative_intensity": 0, "raman_active": false, "kinetic_energy": "O 74%, Te 17%", "motion": "bends B₂TeO₁₀ groups"}, {"frequency_cm-1": 289, "symmetry": "Bg", "relative_intensity": null, "raman_active": true, "kinetic_energy": "O 88%", "motion": "stretches Er–O"}, {"frequency_cm-1": 290, "symmetry": "Au (∥ b)", "relative_intensity": 6, "raman_active": false, "kinetic_energy": "O 66%", "motion": "bends B₂TeO₁₀ groups"}, {"frequency_cm-1": 297, "symmetry": "Bu (⊥ b)", "relative_intensity": 12, "raman_active": false, "kinetic_energy": "O 77%", "motion": "bends B₂TeO₁₀ groups"}, {"frequency_cm-1": 303, "symmetry": "Ag", "relative_intensity": null, "raman_active": true, "kinetic_energy": "O 96%", "motion": "bends B₂TeO₁₀ groups"}, {"frequency_cm-1": 309, "symmetry": "Au (∥ b)", "relative_intensity": 3, "raman_active": false, "kinetic_energy": "O 93%", "motion": "bends B₂TeO₁₀ groups"}, {"frequency_cm-1": 313, "symmetry": "Bg", "relative_intensity": null, "raman_active": true, "kinetic_energy": "O 95%", "motion": "bends B₂TeO₁₀ groups"}, {"frequency_cm-1": 315, "symmetry": "Bg", "relative_intensity": null, "raman_active": true, "kinetic_energy": "O 95%", "motion": "bends B₂TeO₁₀ groups"}, {"frequency_cm-1": 322, "symmetry": "Ag", "relative_intensity": null, "raman_active": true, "kinetic_energy": "O 94%", "motion": "bends B₂TeO₁₀ groups"}, {"frequency_cm-1": 323, "symmetry": "Bu (⊥ b)", "relative_intensity": 2, "raman_active": false, "kinetic_energy": "O 90%", "motion": "bends B₂TeO₁₀ groups"}, {"frequency_cm-1": 352, "symmetry": "Ag", "relative_intensity": null, "raman_active": true, "kinetic_energy": "O 87%", "motion": "stretches Er–O"}, {"frequency_cm-1": 365, "symmetry": "Bg", "relative_intensity": null, "raman_active": true, "kinetic_energy": "O 89%", "motion": "bends B₂TeO₁₀ groups"}, {"frequency_cm-1": 370, "symmetry": "Bu (⊥ b)", "relative_intensity": 7, "raman_active": false, "kinetic_energy": "O 79%", "motion": "bends B₂TeO₁₀ groups"}, {"frequency_cm-1": 377, "symmetry": "Au (∥ b)", "relative_intensity": 0, "raman_active": false, "kinetic_energy": "O 78%", "motion": "bends B₂TeO₁₀ groups"}, {"frequency_cm-1": 383, "symmetry": "Ag", "relative_intensity": null, "raman_active": true, "kinetic_energy": "O 80%", "motion": "bends B₂TeO₁₀ groups"}, {"frequency_cm-1": 385, "symmetry": "Bg", "relative_intensity": null, "raman_active": true, "kinetic_energy": "O 83%", "motion": "bends B₂TeO₁₀ groups"}, {"frequency_cm-1": 386, "symmetry": "Au (∥ b)", "relative_intensity": 17, "raman_active": false, "kinetic_energy": "O 73%, Te 21%", "motion": "bends B₂TeO₁₀ groups"}, {"frequency_cm-1": 400, "symmetry": "Bg", "relative_intensity": null, "raman_active": true, "kinetic_energy": "O 92%", "motion": "bends B₂TeO₁₀ groups"}, {"frequency_cm-1": 401, "symmetry": "Au (∥ b)", "relative_intensity": 0, "raman_active": false, "kinetic_energy": "O 79%, Te 18%", "motion": "bends B₂TeO₁₀ groups"}, {"frequency_cm-1": 402, "symmetry": "Bu (⊥ b)", "relative_intensity": 25, "raman_active": false, "kinetic_energy": "O 67%, Te 24%", "motion": "bends B₂TeO₁₀ groups"}, {"frequency_cm-1": 405, "symmetry": "Ag", "relative_intensity": null, "raman_active": true, "kinetic_energy": "O 94%", "motion": "bends B₂TeO₁₀ groups"}, {"frequency_cm-1": 406, "symmetry": "Bu (⊥ b)", "relative_intensity": 2, "raman_active": false, "kinetic_energy": "O 93%", "motion": "bends B₂TeO₁₀ groups"}, {"frequency_cm-1": 413, "symmetry": "Au (∥ b)", "relative_intensity": 0, "raman_active": false, "kinetic_energy": "O 89%", "motion": "bends B₂TeO₁₀ groups"}, {"frequency_cm-1": 415, "symmetry": "Bu (⊥ b)", "relative_intensity": 19, "raman_active": false, "kinetic_energy": "O 90%", "motion": "bends B₂TeO₁₀ groups"}, {"frequency_cm-1": 480, "symmetry": "Bu (⊥ b)", "relative_intensity": 2, "raman_active": false, "kinetic_energy": "O 83%", "motion": "bends B₂TeO₁₀ groups"}, {"frequency_cm-1": 483, "symmetry": "Ag", "relative_intensity": null, "raman_active": true, "kinetic_energy": "O 99%", "motion": "bends B₂TeO₁₀ groups"}, {"frequency_cm-1": 485, "symmetry": "Au (∥ b)", "relative_intensity": 13, "raman_active": false, "kinetic_energy": "O 84%", "motion": "bends B₂TeO₁₀ groups"}, {"frequency_cm-1": 516, "symmetry": "Bg", "relative_intensity": null, "raman_active": true, "kinetic_energy": "O 96%", "motion": "bends B₂TeO₁₀ groups"}, {"frequency_cm-1": 594, "symmetry": "Ag", "relative_intensity": null, "raman_active": true, "kinetic_energy": "O 99%", "motion": "stretches Te–O antisymmetrically"}, {"frequency_cm-1": 613, "symmetry": "Bg", "relative_intensity": null, "raman_active": true, "kinetic_energy": "O 91%", "motion": "bends B₂TeO₁₀ groups"}, {"frequency_cm-1": 615, "symmetry": "Bu (⊥ b)", "relative_intensity": 4, "raman_active": false, "kinetic_energy": "O 86%", "motion": "bends B₂TeO₁₀ groups"}, {"frequency_cm-1": 615, "symmetry": "Au (∥ b)", "relative_intensity": 0, "raman_active": false, "kinetic_energy": "O 89%", "motion": "bends B₂TeO₁₀ groups"}, {"frequency_cm-1": 616, "symmetry": "Ag", "relative_intensity": null, "raman_active": true, "kinetic_energy": "O 91%", "motion": "bends B₂TeO₁₀ groups"}, {"frequency_cm-1": 638, "symmetry": "Bu (⊥ b)", "relative_intensity": 31, "raman_active": false, "kinetic_energy": "O 89%", "motion": "stretches Te–O antisymmetrically"}, {"frequency_cm-1": 645, "symmetry": "Bg", "relative_intensity": null, "raman_active": true, "kinetic_energy": "O 97%", "motion": "stretches Te–O"}, {"frequency_cm-1": 648, "symmetry": "Bu (⊥ b)", "relative_intensity": 3, "raman_active": false, "kinetic_energy": "O 86%", "motion": "stretches Te–O antisymmetrically"}, {"frequency_cm-1": 648, "symmetry": "Ag", "relative_intensity": null, "raman_active": true, "kinetic_energy": "O 91%", "motion": "stretches Te–O symmetrically"}, {"frequency_cm-1": 653, "symmetry": "Au (∥ b)", "relative_intensity": 0, "raman_active": false, "kinetic_energy": "O 85%"}, {"frequency_cm-1": 654, "symmetry": "Bg", "relative_intensity": null, "raman_active": true, "kinetic_energy": "O 95%", "motion": "stretches Te–O"}, {"frequency_cm-1": 673, "symmetry": "Au (∥ b)", "relative_intensity": 2, "raman_active": false, "kinetic_energy": "O 87%", "motion": "stretches Te–O antisymmetrically"}, {"frequency_cm-1": 697, "symmetry": "Au (∥ b)", "relative_intensity": 16, "raman_active": false, "kinetic_energy": "O 92%", "motion": "stretches Te–O antisymmetrically"}, {"frequency_cm-1": 710, "symmetry": "Bg", "relative_intensity": null, "raman_active": true, "kinetic_energy": "O 96%", "motion": "stretches Te–O symmetrically"}, {"frequency_cm-1": 714, "symmetry": "Bu (⊥ b)", "relative_intensity": 4, "raman_active": false, "kinetic_energy": "B 54%, O 44%", "motion": "bends B₂TeO₁₀ groups"}, {"frequency_cm-1": 715, "symmetry": "Au (∥ b)", "relative_intensity": 6, "raman_active": false, "kinetic_energy": "B 70%, O 29%", "motion": "bends B₂TeO₁₀ groups"}, {"frequency_cm-1": 726, "symmetry": "Ag", "relative_intensity": null, "raman_active": true, "kinetic_energy": "O 94%", "motion": "stretches Te–O symmetrically"}, {"frequency_cm-1": 746, "symmetry": "Ag", "relative_intensity": null, "raman_active": true, "kinetic_energy": "B 71%, O 29%", "motion": "bends B₂TeO₁₀ groups"}, {"frequency_cm-1": 747, "symmetry": "Bg", "relative_intensity": null, "raman_active": true, "kinetic_energy": "B 74%, O 26%", "motion": "bends B₂TeO₁₀ groups"}, {"frequency_cm-1": 765, "symmetry": "Bu (⊥ b)", "relative_intensity": 9, "raman_active": false, "kinetic_energy": "O 74%, B 16%", "motion": "stretches Te–O antisymmetrically"}, {"frequency_cm-1": 944, "symmetry": "Au (∥ b)", "relative_intensity": 2, "raman_active": false, "kinetic_energy": "O 94%", "motion": "stretches B–O"}, {"frequency_cm-1": 946, "symmetry": "Bu (⊥ b)", "relative_intensity": 6, "raman_active": false, "kinetic_energy": "O 94%", "motion": "stretches B–O"}, {"frequency_cm-1": 959, "symmetry": "Bg", "relative_intensity": null, "raman_active": true, "kinetic_energy": "O 96%", "motion": "stretches B–O"}, {"frequency_cm-1": 960, "symmetry": "Ag", "relative_intensity": null, "raman_active": true, "kinetic_energy": "O 95%", "motion": "stretches B–O"}, {"frequency_cm-1": 1184, "symmetry": "Bu (⊥ b)", "relative_intensity": 69, "raman_active": false, "kinetic_energy": "B 68%, O 31%", "motion": "stretches B–O"}, {"frequency_cm-1": 1189, "symmetry": "Au (∥ b)", "relative_intensity": 2, "raman_active": false, "kinetic_energy": "B 69%, O 31%", "motion": "stretches B–O"}, {"frequency_cm-1": 1202, "symmetry": "Ag", "relative_intensity": null, "raman_active": true, "kinetic_energy": "B 66%, O 34%", "motion": "stretches B–O"}, {"frequency_cm-1": 1222, "symmetry": "Bg", "relative_intensity": null, "raman_active": true, "kinetic_energy": "B 67%, O 33%", "motion": "stretches B–O"}, {"frequency_cm-1": 1354, "symmetry": "Bg", "relative_intensity": null, "raman_active": true, "kinetic_energy": "B 73%, O 27%", "motion": "stretches B–O antisymmetrically"}, {"frequency_cm-1": 1356, "symmetry": "Ag", "relative_intensity": null, "raman_active": true, "kinetic_energy": "B 73%, O 27%", "motion": "stretches B–O antisymmetrically"}, {"frequency_cm-1": 1365, "symmetry": "Au (∥ b)", "relative_intensity": 19, "raman_active": false, "kinetic_energy": "B 74%, O 26%", "motion": "stretches B–O antisymmetrically"}, {"frequency_cm-1": 1380, "symmetry": "Bu (⊥ b)", "relative_intensity": 100, "raman_active": false, "kinetic_energy": "B 74%, O 26%", "motion": "stretches B–O antisymmetrically"}]}, "structure": {"cell": {"a": 6.267, "b": 9.862, "c": 6.685, "beta": 103.7}, "sites": [["Na", "4e", 0.414, 0.1106, 0.8308], ["Er", "4e", 0.1263, 0.6667, 0.0225], ["B", "4e", 0.3372, 0.0998, 0.372], ["Te", "2a", 0, 0, 0], ["O", "4e", 0.006, 0.1508, 0.8219], ["O", "4e", 0.1609, 0.6167, 0.3628], ["O", "4e", 0.1975, 0.0609, 0.4905], ["O", "4e", 0.2915, 0.0615, 0.1622], ["O", "4e", 0.4794, 0.6726, 0.0542]], "relaxed_in": "r²SCAN", "starting_structure": "a measured one from the Crystallography Open Database"}, "ground_state": {"method": "r²SCAN", "program": "our DFT code", "energy_above_hull_meV_per_atom": 0, "magnetic_order_without_4f_moments": "none"}, "notes_on_the_results": {"notes": ["The Born charges, as means over directions and each element's atoms, are 1.13 for Na, 3.76 for Er, 2.24 for B, 4.93 for Te and −1.92 for O. A line's dipole needn't follow from the mean Born charges, since their principal values run from 0.75 to 3.32 for B and from −3.44 to −1.04 for O."]}, "run_times": {"this_property": ["Our DFT code, r²SCAN DFPT Γ-point phonons, permittivity and Born charges with their ground state (34 atoms, 24 k-points, 32-point k-mesh for the field's response in a reduced basis): 15 min on 16 vCPUs (AMD EPYC)."]}}